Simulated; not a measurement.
{"formula": "Rb2U2S5", "space_group": "Cmce", "property": "electric field gradients and quadrupole couplings", "method": {"name": "r²SCAN+rVV10", "program": "dft", "known_error": "In our tests on 74 crystals, none a known magnet or with a U, 83 quadrupole couplings lay typically 10% from the measured ones, but small ones can be far off, and in four salts with nearly degenerate d orbitals Fe's Mössbauer splittings were mostly 1.6 to 3 times too large."}, "notes": ["The gradients are for atoms at rest. Vzz is the tensor's principal value of largest size. A coupling is the size of eQVzz/h, for the isotope's tabulated quadrupole moment Q (Stone, IAEA, INDC(NDS)-0833, 2021). A site's number counts its element's sites in the structure's order.", "Spin–orbit coupling is left out, which can move the gradients at and beside U. In our tests it moved some heavy elements' by next to nothing, and Bi's in Bi₂Se₃ by over half.", "The remaining notes are on the crystal's structure and ground state.", "A partly filled 5f shell has several states in r²SCAN, and a calculation can end in one that is up to 0.1 eV per atom above the lowest, with another gap and another ranking of the magnetic orders.", "The ground state's moments on uranium are the spins alone, without the orbital moments that spin–orbit coupling brings. The real moments on uranium, and their order, may be quite different, or they may vanish.", "r²SCAN puts the filled 5f levels of uranium too high and the empty ones too low, so the real gap may be much wider than r²SCAN's.", "With spin–orbit coupling a gap in r²SCAN+rVV10 is usually too narrow, so it needn't be nearer the real one than the gap without.", "r²SCAN+rVV10 can choose the wrong magnetic order, or give one to a crystal that really has none."], "caution": "The crystal's structure or ground state is in some doubt; see the notes after the results.", "values": {"sites": {"Rb": {"Vzz_1e21_V_per_m2": -5.26, "asymmetry": 0.57, "Vzz_axis": "along a (towards a neighbouring S)", "isotope": "87Rb", "quadrupole_coupling_size_MHz": 17.0, "highest_NQR_line_MHz": 8.95}, "U": {"Vzz_1e21_V_per_m2": null}, "S1": {"Vzz_1e21_V_per_m2": -4.97, "asymmetry": 0.01, "isotope": "33S", "quadrupole_coupling_size_MHz": 8.34, "highest_NQR_line_MHz": 4.17}, "S2": {"Vzz_1e21_V_per_m2": 3.17, "asymmetry": 0.47, "isotope": "33S", "quadrupole_coupling_size_MHz": 5.33, "highest_NQR_line_MHz": 2.76}}}, "structure": {"cell": {"a": 15.843, "b": 7.669, "c": 7.678}, "sites": [["Rb", "8d", 0.2076, 0, 0], ["U", "8f", 0, 0.1637, 0.3366], ["S", "4a", 0, 0, 0], ["S", "16g", 0.1079, 0.1441, 0.644]], "relaxed_in": "r²SCAN+rVV10", "starting_structure": "a calculated one from the Alexandria database"}, "ground_state": {"method": "r²SCAN+rVV10", "program": "dft", "energy_above_hull_meV_per_atom": 0, "magnetic_order": "antiferromagnetic"}, "notes_on_the_results": {"notes": ["In 10²¹ V/m², Vzz comes out as +12.6 (asymmetry 0.17) at U. That isn't given as a value, since the f shell may be partly filled, and this calculation can't be relied on for which of its orbitals are filled.", "The gradients are those of the magnetic state, whose order, uneven filling of the orbitals or slight distortion can give a site a gradient or an asymmetry that the structure's symmetry forbids. Where it makes a site's atoms differ, the largest is given. Vzz runs from −4.97 to −4.72 at S1. An NQR line leaves out the hyperfine field of that order, which would split it.", "The remaining notes are on the crystal's structure and ground state.", "Against the structure on which the magnetic orders were first compared, the lowest one's relaxation strains the crystal by up to 1.2% and shifts atoms by up to 0.09 Å.", "The ground state's band edges weren't searched for again with spin–orbit coupling, so its gap with that may be too wide."]}, "run_times": {"this_property": ["r²SCAN+rVV10 single point with electric field gradients (36 atoms, 128 k-points, spin-polarised): 9.8 min on 16 vCPUs (Intel Xeon)."]}}